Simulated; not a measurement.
{"series": "Nb adatoms on W(110), with a pseudomorphic cap beneath them", "what_changes": "the cap", "about": "These values are gathered from the members' own records, and the series may have further members that aren't given here. A pair of members is compared in the methods that have both. The methods disagree on it if two put it in opposite orders, each by more than any stated margin, and it's otherwise too close to tell if one is within that margin. Signs are counted likewise. A percentage is null where the mean size is within the margin. Agreement between methods doesn't show that they're right.", "quantities": [{"quantity": "barrier for hopping, in the easiest direction, in eV", "methods_and_checks": [{"for": ["none"], "about": "Plane-wave PAW in the DFT code. Sites and paths were searched on a learned potential that was corrected to each member's first method, and were converged in every semilocal one, while any hybrid's values are single points. A barrier for hopping is the highest saddle on the lowest route that was found from the adatom's lowest site to a copy of it, less that site's energy. On flat faces, mostly of metals, r²SCAN+rVV10's barriers have a median error of 26% against 87 measurements, which misses our mark of 20%."}, {"for": ["1 Nb layer", "2 Nb layers"], "about": "Plane-wave PAW in the DFT code. Sites and paths were searched on a learned potential that was corrected to each member's first method, and were converged in every semilocal one, while any hybrid's values are single points. A barrier for hopping is the highest saddle on the lowest route that was found from the adatom's lowest site to a copy of it, less that site's energy. On flat faces, mostly of metals, r²SCAN+rVV10's barriers have a median error of 26% against 87 measurements, which misses our mark of 20%. No strained, capped, alloyed or partly covered metal was among them."}], "members": [{"member": "none", "r²SCAN+rVV10": 0.63, "PBEsol": 0.645, "RPBE": 0.617}, {"member": "1 Nb layer", "r²SCAN+rVV10": 0.288, "PBEsol": 0.278, "RPBE": 0.294}, {"member": "2 Nb layers", "note": "Its own record lists a doubt.", "r²SCAN+rVV10": 0.157, "PBEsol": 0.157, "RPBE": 0.171}], "agreement": {"margin": 0.02, "all methods": {"on_each_member's_sign": {"agree": 3, "disagree": 0}, "on_each_pair's_order": {"agree": 3, "disagree": 0}}, "PBEsol against r²SCAN+rVV10": {"on_each_member's_sign": {"agree": 3, "disagree": 0}, "on_each_pair's_order": {"agree": 3, "disagree": 0}, "mean_difference": 0.00167, "mean_absolute_difference_as_percent_of_the_mean_size": 2.3, "mean_absolute_difference_in_changes_between_members_as_percent_of_their_mean_size": 5.3}, "RPBE against r²SCAN+rVV10": {"on_each_member's_sign": {"agree": 3, "disagree": 0}, "on_each_pair's_order": {"agree": 3, "disagree": 0}, "mean_difference": 0.00233, "mean_absolute_difference_as_percent_of_the_mean_size": 3.1, "mean_absolute_difference_in_changes_between_members_as_percent_of_their_mean_size": 5.7}}}, {"quantity": "adsorption energy, in eV", "methods_and_checks": ["Plane-wave PAW in the DFT code. Sites and paths were searched on a learned potential that was corrected to each member's first method, and were converged in every semilocal one, while any hybrid's values are single points. An adsorption energy is from the clean slab and the free atom, and is negative where the atom binds. Against 26 measured adsorption energies of metal atoms, nearly all on metals, r²SCAN+rVV10's median error is 26% (0.53 eV; always guessing the measured median gives 15%), and it binds too strongly in 21. That misses our mark of 10%."], "members": [{"member": "none", "r²SCAN+rVV10": -6.407, "PBEsol": -7.17, "RPBE": -6.073}, {"member": "1 Nb layer", "r²SCAN+rVV10": -5.109, "PBEsol": -5.742, "RPBE": -4.78}, {"member": "2 Nb layers", "note": "Its own record lists a doubt.", "r²SCAN+rVV10": -4.875, "PBEsol": -5.644, "RPBE": -4.604}], "agreement": {"margin": 0.02, "all methods": {"on_each_member's_sign": {"agree": 3, "disagree": 0}, "on_each_pair's_order": {"agree": 3, "disagree": 0}}, "PBEsol against r²SCAN+rVV10": {"on_each_member's_sign": {"agree": 3, "disagree": 0}, "on_each_pair's_order": {"agree": 3, "disagree": 0}, "mean_difference": -0.722, "mean_absolute_difference_as_percent_of_the_mean_size": 13.2, "mean_absolute_difference_in_changes_between_members_as_percent_of_their_mean_size": 8.9}, "RPBE against r²SCAN+rVV10": {"on_each_member's_sign": {"agree": 3, "disagree": 0}, "on_each_pair's_order": {"agree": 3, "disagree": 0}, "mean_difference": 0.311, "mean_absolute_difference_as_percent_of_the_mean_size": 5.7, "mean_absolute_difference_in_changes_between_members_as_percent_of_their_mean_size": 4.1}}}]}